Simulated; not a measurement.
{"formula": "UCdBi2", "space_group": "P4/mmm", "property": "orbital make-up of the electronic states", "method": {"name": "r²SCAN+rVV10, with Löwdin's projections of the states", "program": "our DFT code", "known_error": "In our tests on 61 crystals, our DFT code and VASP agreed within 0.05 eV on a centre and 1 point on a share nine times in ten, but another choice of orbitals often changes a share by 10 to 60% of itself, and typically moves a centre by 0.1 eV, or by 0.3 for an early metal's d and 0.7 for a metal's p."}, "notes": ["Our DFT code projects the states on free atoms' orbitals, made orthogonal by Löwdin's method, and our own script averages over energy, so counts and shares are approximate.", "A shell's centre is the mean energy of the middle 80% of its filled states, over all its element's atoms, and its marks are the means around their 10% and 90% points. Its count includes its share of the bonds, so a formally empty shell has one too.", "In our tests against measurement (in arXiv:1505.05245 and arXiv:2007.11150), r²SCAN put the d states of Zn and Cd 1.6 to 3.2 eV too high.", "Energies are from the Fermi level, and states are counted down to −12 eV, or −17 for U 6d, Cd 4d, Bi 6s and Bi 6p. A shell may have gaps between its marks, so its centre is a mean and needn't be a level. Weight in a distant band can pull a mark far out, and the centre too.", "In reality the 5f states of U are much changed by spin–orbit coupling and by correlation, which are left out, so their figures are only a rough guide.", "Densities of states are of both spins, and are converged to about 5%, except beside narrow peaks and in dips. Those at the Fermi level are averaged over about 0.1 eV, so beside a steep edge they take in its tail.", "The rest of the states lies in shells that aren't named, such as most elements' outer s, or in no orbital, as between the atoms. Most metals' empty p shells aren't projected on, so their neighbours' counts and shares take in part of that weight.", "The d shell of U is wide enough to take in part of the neighbours' states, so its weight in the filled states and at the Fermi level can be too high.", "These states are calculated without spin–orbit coupling, which would split Bi 6p.", "The remaining notes are on the crystal's structure and ground state.", "A partly filled 5f shell has several states in r²SCAN, and a calculation can end in one that is up to 0.1 eV per atom above the lowest, with another gap and another ranking of the magnetic orders. In our tests, r²SCAN's volumes for metals with moments on uranium ran from 4% too small to 7% too large.", "DFT can miss strong correlation in the 5f bands of uranium, so the real states at the Fermi level may be quite different.", "r²SCAN+rVV10 can give a metal moments that are too large, or that the real one lacks, and can choose the wrong order."], "caution": "The crystal's structure or ground state is in some doubt; see the notes after the results.", "structure": {"cell": {"a": 5.104, "c": 4.165}, "sites": [["U", "1a", 0, 0, 0], ["Cd", "1c", 0.5, 0.5, 0], ["Bi", "2e", 0, 0.5, 0.5]], "relaxed_in": "r²SCAN+rVV10", "starting_structure": "a calculated one from the Alexandria database"}, "values": {"filled_shells": {"U 6d": {"electrons_per_atom": 2.7, "centre_eV": null, "lower_mark_eV": null, "upper_mark_eV": -0.5}, "U 5f": {"electrons_per_atom": 3.1, "centre_eV": -0.53, "lower_mark_eV": -1.5, "upper_mark_eV": -0.2}, "Cd 4d": {"electrons_per_atom": 10.0, "centre_eV": -9.23, "lower_mark_eV": -9.3, "upper_mark_eV": -9.0}, "Bi 6s": {"electrons_per_atom": 1.7, "centre_eV": -11.09, "lower_mark_eV": -12.0, "upper_mark_eV": -7.0}, "Bi 6p": {"electrons_per_atom": 3.4, "centre_eV": -2.79, "lower_mark_eV": -5.4, "upper_mark_eV": -0.7}}, "states_at_the_fermi_level_per_eV_per_atom": 0.79, "mean_states_per_eV_per_atom_in_ranges_from_the_fermi_level": {"−1.5 to 0 eV": 0.95, "−0.3 to 0 eV": 0.98, "0 to 0.3 eV": 0.67, "0 to 1.5 eV": 0.88}, "shares_at_the_fermi_level_percent": {"U 5f": 46, "Bi 6p": 27, "U 6d": 17, "Bi 6s": 1, "the rest": 9}, "states_at_the_fermi_level_per_eV_per_atom_of_its_element": {"U 6d": 0.54, "U 5f": 1.44, "Cd 4d": 0.006, "Bi 6s": 0.015, "Bi 6p": 0.43}}, "ground_state": {"method": "r²SCAN+rVV10", "program": "our DFT code", "energy_above_hull_meV_per_atom": 14, "magnetic_order": "antiferromagnetic"}, "notes_on_the_results": {"notes": ["Part of U 6d lies far down, among the s bands, which pull its lower mark down to −9.9 eV, and can pull its centre too, which comes out at −3.05 eV, so neither is given as a value.", "Within 1.5 eV of the Fermi level the density of states, per eV and atom and averaged over about 0.1 eV, is highest (1.95) at +1.30 eV. Within 1.5 eV of the Fermi level it is lowest (0.46) at +0.50 eV.", "The remaining notes are on the crystal's structure and ground state.", "The ground state's moments on uranium are the spins alone, without the orbital moments that spin–orbit coupling brings. The real moments on uranium, and their order, may be quite different, and in many such metals they vanish.", "In its magnetic order, a distortion strains the crystal by up to 0.3%, which is averaged out in the structure that is given."]}, "run_times": {"this_property": ["Our DFT code, r²SCAN+rVV10 single point with density of states (8 atoms, 252 k-points, 1,456-point k-mesh for the density of states, spin-polarised): 78 s on 16 vCPUs (Intel Xeon)."]}}